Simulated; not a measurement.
{"formula": "RbK2GeSe3", "space_group": "C2/m", "property": "spin–orbit splittings at the band edges", "method": {"name": "r²SCAN with spin–orbit coupling", "program": "dft", "known_error": "In our tests on 11 semiconductors with no atom heavier than tellurium, r²SCAN's split-off energies were typically 5% under the measured ones (in Carrier and Wei, arXiv:cond-mat/0403409), while its gaps are usually too narrow, and its spin splittings have had only one test against measurement (Sakano et al., arXiv:1205.3005)."}, "notes": ["The bands, and so the gap, were made self-consistent with spin–orbit coupling, with no atom moved.", "The crystal has an inversion, which with time reversal keeps every level twofold, so no band's spins are split.", "Coordinates of k are in the reciprocal axes of the conventional cell.", "The remaining notes are on the crystal's structure and ground state.", "The gap in r²SCAN+rVV10 is typically 20 to 30% too narrow, by our tests."], "structure": {"cell": {"a": 9.061, "b": 12.955, "c": 8.453, "beta": 115.34}, "sites": [["Rb", "4g", 0, 0.1604, 0], ["K", "4f", 0.25, 0.25, 0.5], ["K", "4i", 0.2906, 0, 0.8205], ["Ge", "4i", 0.3855, 0, 0.3527], ["Se", "4i", 0.1341, 0, 0.3773], ["Se", "8j", 0.0908, 0.3514, 0.7962]], "relaxed_in": "r²SCAN+rVV10", "starting_structure": "a calculated one, made by putting other elements into a structure from the Materials Project or the Crystallography Open Database and relaxing it with the learned potential PET-OMat"}, "values": {"r²SCAN_gap_without_the_coupling_eV": 2.36, "r²SCAN_gap_with_the_coupling_eV": 2.33, "valence_top_at": "near k = (0.62, 0, 0.13)", "conduction_bottom_at": "near k = (0.38, 0, 0.33)", "valence_spin_splitting_meV": 0, "valence_spin_splitting_coefficient_α_eV_Å": 0, "conduction_spin_splitting_meV": 0, "conduction_spin_splitting_coefficient_α_eV_Å": 0}, "ground_state": {"method": "r²SCAN+rVV10", "program": "dft", "energy_above_hull_meV_per_atom": 6, "magnetic_order": "none"}, "notes_on_the_results": {"notes": ["Without the coupling, neither edge is a threefold level that lies clear of the other bands, so no split-off energy is given."]}, "run_times": {"this_property": ["r²SCAN single point, 2 runs (14 atoms): 15 s (3×3×3 k-mesh) and 37 s (84 k-points) on 4 vCPUs (Intel Xeon).", "r²SCAN single point with band energies, 3 runs (14 atoms, 3×3×3 k-mesh): from 10 s (bands at 54 k-points) to 15 s (bands at 76 k-points) on 16 vCPUs, summing to 36 s.", "r²SCAN+SOC single point with band energies (14 atoms, 3×3×3 k-mesh, with a search for the band edges over many further k-points): 32 s on 16 vCPUs (Intel Xeon).", "Together these used 22 vCPU-minutes."]}}